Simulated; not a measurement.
{"formula": "Ba5Bi3", "space_group": "P6_3/mcm", "property": "surface energy and band edges", "of": {"face": "(1 0 -1 0)", "terminations": ["half a plane of Ba, with Ba at 0.70 Å and Bi at 1.21 Å beneath it as cut", "half a plane of Ba, with BaBi at 2.25 Å beneath it as cut"]}, "method": {"name": "r²SCAN+rVV10 on a slab", "program": "dft"}, "notes": ["The cut leaves half of one plane on each side, and a face that ends in a whole plane can have very different values.", "The cut breaks 13.8 Ba–Bi (3.50 to 4.16 Å) and 12.5 Ba–Ba (4.33 to 4.49 Å) bonds per nm², for the two new faces together.", "The slab's two sides differ, so its energy and stress are their means, and any pair of numbers is in the order of the terminations.", "The slab is bare and stoichiometric. A learned potential (PET-OMat) chose its cut and starting positions, from which r²SCAN+rVV10 relaxed it, with its middle held.", "The values leave out spin–orbit coupling.", "The remaining notes are on the crystal's structure and ground state.", "Without spin–orbit coupling, the gap in r²SCAN+rVV10 of a compound of Pb, Bi or Po can be far wider than the real one, as it is in PbTe and Bi₂Te₃.", "With spin–orbit coupling a gap in r²SCAN+rVV10 is usually too narrow, so it needn't be nearer the real one than the gap without.", "r²SCAN+rVV10 can choose the wrong magnetic order, or give one to a crystal that really has none."], "caution": "Some of these results are doubtful; see the notes after them.", "structure": {"cell": {"a": 10.195, "c": 7.842}, "sites": [["Ba", "4d", "1/3", "2/3", 0], ["Ba", "6g", 0.2544, 0, 0.25], ["Bi", "6g", 0.6092, 0, 0.25]], "relaxed_in": "r²SCAN+rVV10", "starting_structure": "a calculated one from the Materials Project", "slab": {"atoms": 64, "thickness_A": 17.7, "surface_cell": {"a": 10.19, "b": 15.68, "gamma": 90.0}}}, "values": {"mean_surface_energy_J_per_m2": null, "ionisation_energy_eV": null, "electron_affinity_eV": null}, "ground_state": {"method": "r²SCAN+rVV10", "program": "dft", "energy_above_hull_meV_per_atom": 0, "magnetic_order": "ferromagnetic", "kind_of_order_is_decided_in_this_method": false}, "notes_on_the_results": {"notes": ["More than 3.5 Å below the face, neighbouring atoms move 1.8 Å against each other as the slab relaxes, so it may no longer be a piece of this crystal. So its figures are unreliable, and none is given as a value.", "The remaining notes are on the crystal's structure and ground state.", "The magnetic order is undecided, since a rougher run with opposed spins, which are slight within the atomic spheres, ended near or below parallel spins and wasn't followed up."], "on_the_method": {"known_error": "None applies, since it gives no value."}}, "run_times": {"this_property": ["The learned potential PET-OMat, first guess at the structure, which DFT may not use (16 atoms): 7 s on 4 vCPUs (Intel Xeon).", "The learned potential PET-OMat, screening and relaxations of candidate slabs, 3 runs (at most 96 atoms): from 52 s (1 face) to 5.8 min (12 faces) on 16 vCPUs, summing to 8.1 min.", "r²SCAN+rVV10 single point, 24 runs (spin-polarised): from 12 s (16 atoms, 45 k-points) to 5.7 min (96 atoms, 6 k-points, cell with vacuum) on 16 vCPUs (AMD EPYC), summing to 55 min.", "r²SCAN+rVV10 single point, 2 runs (24 k-points, spin-polarised, cell with vacuum): 3.9 min (64 atoms) and 19 min (96 atoms) on 32 vCPUs.", "r²SCAN+rVV10 relaxation in a fixed cell, 14 runs (spin-polarised, cell with vacuum): from 42 s (32 atoms, 9 k-points, 5 steps) to 9.3 min (64 atoms, 6 k-points, 7 steps) on 16 vCPUs, summing to 45 min.", "HSE06 single point with band energies, 3 runs (16 atoms, 12 k-points, spin-polarised): from 62 s to 65 s (both of those: bands at 3 k-points) on 16 vCPUs (AMD EPYC), summing to 3.2 min.", "r²SCAN+rVV10 single point with band energies (16 atoms, 12 k-points, bands at 1 k-point, spin-polarised): 16 s on 4 vCPUs (AMD EPYC).", "r²SCAN+rVV10 single point with band energies (16 atoms, 36 k-points, bands at 1 k-point, spin-polarised): 15 s on 16 vCPUs (AMD EPYC).", "HSE06 single point, 3 runs (32 atoms, 4 k-points, spin-polarised, cell with vacuum): 36 to 40 min each on 32 vCPUs (AMD EPYC), summing to 1.9 h.", "HSE06 single point, unfinished (32 atoms, 6 k-points, spin-polarised, cell with vacuum): 5.0 h on 16 vCPUs (AMD EPYC).", "Together these used 184 vCPU-hours.", "These runs were for 6 cuts of its faces together."]}}